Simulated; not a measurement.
{"step": "NH3* + O* → NH2* + OH*", "covered_by": "O*, 10 in the cell, or 9.7 a nm²", "face": "Ir(111)", "about": "Part of a network of reactions for the thermal atomic layer deposition of Ir on itself. The slab was cut from the crystal at rev-vdW-DF2's lattice (a = 3.859 Å), and is 11.1 Å thick, with its lowest 67% of atoms held. In rev-vdW-DF2's tests of this slab with Cl, CO and an adatom, a finer k-mesh than the energies' moved an energy of adsorption by up to 0.02 eV (1.0%), a wider cell (where the site was the same) by 0.05 eV (2.3%), and more held layers by 0.06 eV (2.9%), where the percentages are of those energies' mean size.", "method": "Plane-wave PAW DFT in our DFT code. rev-vdW-DF2 made the structures and vibrations, from starts that learned potentials proposed, and r²SCAN+rVV10, optB88-vdW and RPBE are single points on those structures. optB88-vdW is close kin to rev-vdW-DF2, so their agreement shows little. RPBE has no dispersion, so it binds large fragments too weakly, to the slab and to each other. A star marks what is adsorbed. Energies are electronic, with no zero-point energy unless they say so. PET-MAD ran with D3 dispersion. The slab is Ir96, with its lowest 64 atoms held, in a cell of 1.03 nm² by 27.5 Å, with a dipole correction. Its k-mesh is 2×2 shifted for structures and 3×3 shifted for energies, which are extrapolated from a Gaussian smearing of 0.2 eV. Each energy had a search for lower electronic states. rev-vdW-DF2's also tested for a magnet, and the other methods have spin only where it found one. In a bond or a structure the slab's atoms are marked (s) and the layer's (l), and z is from the slab's highest atom under the layer alone. Atoms count as bonded within 1.22 times the sum of their covalent radii plus 0.1 Å, and hollows of different stacking aren't told apart. Wavenumbers are with the slab held still, so by the reduced mass the stretch of a bond to one of its atoms is too low, by up to about half where that atom is much the lighter. The layer is held still too, so the stretch of a heavy atom's bond to one of its light atoms can be several times too low. The layer's copies are spectators, and whatever the equation names is added to them. Every structure has that same count, which stay whole on the slab but are arranged anew, and its energy is taken against the layer alone, as its own search arranged it, which needn't be the lowest way. What is added can squeeze the spectators into the rest of a small cell, which can cost more than on a wide face at this coverage. Only a metal atom that is added, bare or in a complex, may bond to spectators, and not if one of its ligands is their like. Any other bond to one counts as another species, and so as another step. Whether such a layer would form, or last at a process's temperature, isn't tested here. Each reactant and product is at its lowest found, in a cell of its own with the whole layer.", "the_layer_alone_in_rev-vdW-DF2": {"copies_by_their_bonds": {"O to 3 Ir": 10}}, "search": "The learned potential PET-MAD began 18 scans and 40 guesses with the bonds half made, tried tops in 80 further arrangements of the spectators, and refined the lowest. DFT tried 3 of its lowest paths, and a lower one may exist. Moves between sites, of the spectators too, are taken to be faster than the step.", "known_errors": ["Against 15 barriers of small molecules on Ru, Rh, Ir and NiAl, derived from measurements (three are those of functionals that match molecular beams, one of them RPBE), the mean absolute error was 0.41 eV (46% of the mean size) in rev-vdW-DF2, 0.50 (55%) in r²SCAN+rVV10, 0.35 (39%) in optB88-vdW and 0.16 (18%) in RPBE. On average rev-vdW-DF2 put the 7 from the gas 0.56 eV (77%) too low, the 5 splittings on the surface 0.29 eV (31%) too low and the 3 recombinations 0.28 eV (22%) too high. In rev-vdW-DF2, 29 differences between them of over 0.2 eV (0.87 on average) were 58% off, and 86% had the right sign. So rev-vdW-DF2 missed our pass mark (0.2 eV and 25%, with differences under 50% off and 85% right in sign). RPBE met it. Trends between faces are barely tested. No measured case had a halogen, a precursor or a large ligand, or was on Mo or a silicide.", "That check is of clean faces. Among spectators only two values were checked, water's binding among O on Ru and CO's barrier to burning among O on Rh (with 0.44 of a layer, against the measured 0.5), and the mean absolute error was 0.18 eV (20% of the mean size) in rev-vdW-DF2, 0.33 (37%) in r²SCAN+rVV10, 0.18 (21%) in optB88-vdW and 0.27 (30%) in RPBE. These are too few for a pass.", "A lower arrangement may exist. A fragment that is no step's reactant has seldom had such a start.", "Of 161 random states and tops on covered faces, a search twice as long from another seed found one lower by over 0.1 eV for 29 (18%), by 1.12 eV at most, and only a higher one for 25. It found one for 1 of the 2 that had none.", "In 14 random cases with no spin in the narrower cells, VASP's r²SCAN+rVV10 gave the saddles' heights over their two ends within 0.008 eV of this program's on average (1.0% of their mean size), and 0.04 eV at worst."], "outcome": "The top is a saddle that was converged on DFT's forces, with a negative curvature along its mode. DFT relaxations from its two sides gave the structures before and after it. Those could stop at 0.05 eV/Å, so either may be a shelf and no true minimum.", "top_above_the_reactants_eV": {"covered": {"rev-vdW-DF2": 0.7, "r²SCAN+rVV10": 0.92, "optB88-vdW": 0.7, "RPBE": 0.59, "range": "0.33 eV, 45% of their mean size (0.22 eV without RPBE)"}, "clean": {"rev-vdW-DF2": 1.03, "r²SCAN+rVV10": 1.13, "optB88-vdW": 1.02, "RPBE": 0.96}}, "top_above_the_products_eV": {"covered": {"rev-vdW-DF2": 0.08, "r²SCAN+rVV10": 0.2, "optB88-vdW": 0.07, "RPBE": 0.04, "range": "0.16 eV, of values near zero (0.13 eV without RPBE)"}, "clean": {"rev-vdW-DF2": 0.47, "r²SCAN+rVV10": 0.59, "optB88-vdW": 0.43, "RPBE": 0.32}}, "reaction_energy_eV": {"covered": {"rev-vdW-DF2": 0.62, "r²SCAN+rVV10": 0.72, "optB88-vdW": 0.64, "RPBE": 0.56, "range": "0.16 eV, 25% of their mean size (0.10 eV without RPBE)", "signs": "agree"}, "clean": {"rev-vdW-DF2": 0.56, "r²SCAN+rVV10": 0.54, "optB88-vdW": 0.59, "RPBE": 0.64}}, "rise_of_the_top_from_the_clean_face_eV": {"rev-vdW-DF2": 0.95, "r²SCAN+rVV10": 0.94, "optB88-vdW": 0.99, "RPBE": 1.11, "range": "0.17 eV, 17% of their mean size (0.05 eV without RPBE)", "signs": "agree"}, "rates": {"about": "By transition-state theory, at kT/h over the highest in free energy of the top and the two sides, with no tunnelling, diffusion or count of equivalent paths. Where two fragments meet, a constant is per site, and is to be multiplied by both coverages. The adsorbate's atoms vibrate harmonically on a rigid slab, with imaginary modes and those under 50 cm⁻¹ raised to that, which understates the entropy of what is loosely bound. They leave out the layer's own vibrations and the entropy of its arrangements.", "°C": [200, 300, 400], "forward": {"rev-vdW-DF2_zero_point_change_to_the_top_eV": -0.17, "rev-vdW-DF2_prefactor_over_the_top_at_300_°C_per_s": "6.8e+12", "log10_rate_constant_per_s": {"rev-vdW-DF2": [7.1, 8.2, 8.9], "r²SCAN+rVV10": [4.8, 6.3, 7.3], "optB88-vdW": [7.1, 8.2, 8.9], "RPBE": [8.0, 9.0, 9.7], "range": [3.2, 2.7, 2.4], "range_without_RPBE": [2.3, 1.9, 1.6]}}, "backward": {"rev-vdW-DF2_zero_point_change_to_the_top_eV": -0.11, "rev-vdW-DF2_prefactor_over_the_top_at_300_°C_per_s": "3.5e+12", "log10_rate_constant_per_s": {"rev-vdW-DF2": [12.8, 12.8, 12.8], "r²SCAN+rVV10": [11.6, 11.7, 11.9], "optB88-vdW": [13.0, 12.9, 12.9], "RPBE": [13.0, 13.1, 13.1], "range": [1.4, 1.4, 1.2], "range_without_RPBE": [1.4, 1.2, 1.0]}}}, "in_rev-vdW-DF2": {"apart": {"NH3*": "N to 1 Ir", "O*": "O to 3 Ir", "NH2*": "N to 2 Ir", "OH*": "O to 1 Ir"}, "along_the_path": {"before": {"eV_against_the_top_on_the_structures_mesh": -0.23, "parting_N1–H4_Å": 1.05, "forming_H4–O5_Å": 1.75, "bonded": "N to 1 Ir; O to 1 Ir"}, "top": {"eV_against_the_top_on_the_structures_mesh": 0.0, "parting_N1–H4_Å": 1.36, "forming_H4–O5_Å": 1.15, "bonded": "N to 1 Ir; O to 1 Ir"}, "after": {"eV_against_the_top_on_the_structures_mesh": -0.03, "parting_N1–H4_Å": 1.64, "forming_H4–O5_Å": 1.03, "bonded": "N to 1 Ir; O to 1 Ir"}}, "at_the_top": {"bonds_to_the_slab_Å": {"N1–Ir(s)": [2.07], "O5–Ir(s)": [1.89]}, "own_bonds_Å": {"N1–H2": 1.03, "N1–H3": 1.03, "H4–O5": 1.15}, "bader_charge_e": -0.51, "bader_charges_e": {"N1": -0.99, "H2": 0.38, "H3": 0.38, "H4": 0.55, "O5": -0.83}, "work_function_eV": {"the_layer_alone": 6.36, "with_it": 6.07}, "wavenumbers_cm-1": "773i 151 169 213 399 486 635 740 846 856 1259 1427 1509 3333 3425", "to_the_nearest_spectators_Å": ["H3–O(l) 2.51", "H2–O(l) 2.78", "O5–O(l) 3.18"], "structure_Å": "N1 0.00 0.00 2.01; H2 -0.45 0.81 2.46; H3 -0.39 -0.85 2.42; H4 1.36 0.03 2.10; O5 2.48 0.05 1.83; Ir(s) -0.15 0.04 -0.05; Ir(s) 2.54 0.02 -0.06; O(l) -0.13 -3.06 1.25; O(l) -2.85 1.57 1.26; O(l) 2.54 -3.07 1.22"}}, "run_times": ["a search for a fragment's layers with the learned potential PET-MAD (114 atoms): 1,346 s on 16 vCPUs (AMD EPYC).", "anneals by molecular dynamics, and relaxations with a learned potential, and not DFT (106 atoms): 139 s on one shared H100.", "relaxations with a learned potential, and not DFT (106 atoms): 1 s on one shared H100.", "rev-vdW-DF2 relaxation of a slab in our DFT code, 5 runs (106 atoms): 68 to 123 s each on 16 vCPUs (AMD EPYC, Intel Xeon).", "rev-vdW-DF2 single point on a slab in our DFT code, with a search for lower electronic states, 3 runs (106 to 111 atoms): 48 to 591 s each on 16 vCPUs (AMD EPYC).", "a search for a fragment's poses with the learned potential PET-MAD (100 atoms): 77 s on 16 vCPUs (AMD EPYC).", "a search for a step's saddles with the learned potential PET-MAD, 2 runs (101 to 111 atoms): 1,112 to 1,636 s each on 16 vCPUs (AMD EPYC, Intel Xeon).", "a search for a fragment's poses among spectators with the learned potential PET-MAD (110 atoms): 459 s on 16 vCPUs (Intel Xeon).", "rev-vdW-DF2 search for a saddle and its ends in our DFT code, with the learned potential PET-MAD choosing the steps (111 atoms): 1,000 s on 16 vCPUs (AMD EPYC).", "r²SCAN+rVV10 single point on a slab in our DFT code, with a search for lower electronic states, 2 runs (106 to 111 atoms): 225 to 260 s each on 16 vCPUs (AMD EPYC).", "optB88-vdW single point on a slab in our DFT code, with a search for lower electronic states, 2 runs (106 to 111 atoms): 71 to 91 s each on 16 vCPUs (AMD EPYC).", "RPBE single point on a slab in our DFT code, with a search for lower electronic states, 2 runs (106 to 111 atoms): 48 to 144 s each on 16 vCPUs (AMD EPYC, Intel Xeon).", "rev-vdW-DF2 force constants of an adsorbate by finite differences in our DFT code (111 atoms): 680 s on 16 vCPUs (AMD EPYC)."]}